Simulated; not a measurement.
{"formula": "SrIrTeO6", "space_group": "P312", "property": "magnetic ground state among collinear orders", "method": {"name": "r²SCAN", "program": "The DFT code, and the DFT code for spin–orbit coupling, in r²SCAN's locally collinear form", "known_error": "On insulators without a U in our tests, it told rightly whether a magnet has a net moment or is an antiferromagnet in 124 of 135, missed measured ordered moments by 0.4 μB on average, and gave an order to 9 of 22 that really have none. Its competing phases and elements may have used one too. Put on one zero, their energies agreed within 0.13 meV per atom in nine of ten, but about one magnetic run in fifty ended in another state."}, "notes": ["The moments are spins alone, and a site's is that within a sphere whose radius is about 0.4 of its atom's shortest bond. That holds only a third to three quarters of a 4d or 5d ion's spin.", "The values with spin–orbit coupling rest on a further run, with no atom moved and the spins started along c. All the others leave it out.", "The ground state's two gaps alone don't show whether spin–orbit coupling has inverted the bands.", "The magnetic orders were compared without spin–orbit coupling, which is strong on Ir, and can change which is lowest."], "caution": "Some of these results are doubtful; see the notes after them.", "values": {"magnetic_order": "antiferromagnetic", "kind_of_order_is_decided_in_this_method": false, "net_moment_μB_per_formula_unit": 0.0, "site_moments_μB": {"Ir": [0.46, -0.46], "O": [0.12, -0.12, 0.0]}, "with_spin_orbit": {"sizes_of_spin_moments_μB": {"Ir": 0.36}}, "without_it_on_the_same_k_points": {"sizes_of_spin_moments_μB": {"Ir": 0.46}}, "list_of_orders": [{"order": "the ground state's order (spins opposed in none of the Ir–Ir pairs at 5.23 Å and all at 5.37 Å)", "energy_meV_per_magnetic_atom": -0.4}, {"order": "parallel spins", "energy_meV_per_magnetic_atom": 0}, {"order": "spins opposed in half of the Ir–Ir pairs at 5.23 Å and none at 5.37 Å", "energy_meV_per_magnetic_atom": 3.9}, {"order": "spins opposed in all of the Ir–Ir pairs at 5.23 Å and all at 5.37 Å", "energy_meV_per_magnetic_atom": 8.0}]}, "structure": {"cell": {"a": 5.256, "c": 5.368}, "sites": [["Sr", "1a", 0, 0, 0], ["Ir", "1d", "1/3", "2/3", 0.5], ["Te", "1f", "2/3", "1/3", 0.5], ["O", "6l", 0.3753, 0.0071, 0.7008]], "relaxed_in": "r²SCAN", "starting_structure": "a calculated one, made by putting other elements into a structure from the Materials Project or the Crystallography Open Database and relaxing it with the learned potential PET-OMat"}, "ground_state": {"method": "r²SCAN", "program": "The DFT code, and the DFT code for spin–orbit coupling, in r²SCAN's locally collinear form", "energy_above_hull_meV_per_atom": 28}, "notes_on_the_results": {"notes": ["By their coarse meshes of k-points, the list's energies can be several meV off.", "The runs in the list of orders may have filled the orbitals otherwise than the ground state, in which case their energies don't measure only the coupling of its spins.", "The magnetic order is undecided, since the lowest states are too close to rank with confidence. One of them has a net moment of 1.0 μB per formula unit, and the values are for another. Spins are parallel out to 5.26 Å, and opposed in all of the Ir–Ir pairs at 5.37 Å and in all at 7.51 Å. The spins form alternating (001) layers, 5.4 Å apart.", "This is the lowest state found from 13 collinear starts. The list's distances and energies, per Ir, are from rougher runs with fewer k-points, on one structure close to the final one. With the two compared states relaxed and with the full k-points, this state lies 0.4 meV per Ir below parallel spins. In the rougher runs, an opposed order at −0.4 meV per Ir has a gap in r²SCAN that is 0.08 eV wider than parallel spins'. The list leaves out further states, from +8.6 up.", "Parallel spins gain 83 meV per Ir on leaving the crystal's symmetry, under which the electrons share a degenerate level's orbitals equally. That comes from filling some of those orbitals rather than others, together with the distortion, and mostly from the filling if the atoms hardly move. The comparison of the orders allows for it.", "A distortion to a lower symmetry strains the crystal by up to 1.5% and shifts atoms by up to 0.05 Å, which is averaged out in the structure that is given. Before that averaging, Ir has 6 O (2 at 1.95 and 4 at 2.03 Å).", "Without a U, the gap in r²SCAN of a compound with moments on an open d shell can be several times too narrow.", "The two runs' gaps are 0.42 eV with the coupling and 0.45 eV without it. The gap with the coupling is given as it stands, so its difference from the ground state's own gap includes the change of PAW data. The spins' common axis was held where it started, and another may be lower in energy.", "With spin–orbit coupling, Ir's spin density can point many ways within each atom, and r²SCAN has no unique form for that. The run with it takes the locally collinear form, which follows the spin's direction at each point. The gap and Ir's spin can depend strongly on that choice, and on the code. The projected form, which is the DFT code's default and takes only the spin along one axis, tends to give narrower gaps, and the multicollinear form wider ones. None is known to be the most accurate.", "The integral of the spin density's size, whatever its direction, is 1.06 μB per formula unit with the coupling and 1.07 without it."]}}